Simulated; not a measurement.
{"formula": "CrN", "space_group": "I4/m", "property": "Bader charges", "method": {"name": "r²SCAN, with Bader's analysis of the density", "program": "our DFT code", "known_error": "In our tests on over 100 crystals, our DFT code's and VASP's mean charges of an element differed by 0.01 e in the median, and by about 0.3 e at most, in perchlorates, where our DFT code's match a calculation with all the electrons."}, "notes": ["A Bader charge is not an oxidation state: in a salt it's usually smaller, and in an alloy it also counts how the atoms share the space.", "Our own script averages the atoms' charges, and gives any maximum of the density on a bond between two like atoms of a non-metal or metalloid to those atoms.", "Electrons between the atoms, as in an electride, count as an atom's unless the density has a maximum there.", "The remaining notes are on the crystal's structure and ground state.", "r²SCAN can give a metal moments that are too large, or that the real one lacks, and can choose the wrong order."], "structure": {"cell": {"a": 7.721, "c": 3.2}, "sites": [["Cr", "8h", 0.1344, 0.3153, 0], ["N", "8h", 0.1023, 0.7364, 0]], "relaxed_in": "r²SCAN", "starting_structure": "a calculated one from the Alexandria database"}, "values": {"mean_charges_e": {"Cr": 1.45, "N": -1.45}, "mean_basin_volumes_Å3": {"Cr": 9.5, "N": 14.2}}, "ground_state": {"method": "r²SCAN", "program": "our DFT code", "energy_above_hull_meV_per_atom": 384, "magnetic_order": "antiferromagnetic"}, "notes_on_the_results": {"notes": ["The remaining notes are on the crystal's structure and ground state.", "The crystal lies 384 meV per atom above another structure of this formula, a measured one (COD 9016422) in space group Fm-3m."]}, "run_times": {"this_property": ["Our DFT code, r²SCAN single point with Bader charges (16 atoms, 450 k-points, spin-polarised): 23 s on 16 vCPUs (AMD EPYC)."]}}